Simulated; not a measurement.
{"formula": "PtAu2Zn8", "space_group": "C2/m", "property": "optical response and colour of a metal", "method": {"name": "r²SCAN", "program": "dft", "known_error": "In our tests on 21 metals, its reflectance near 633 nm missed the measured one by 4 percentage points in the median, but by 19 to 28 in copper, TiN and AuAl₂, and in an earlier test by 38 in VN."}, "notes": ["The spectrum is that of independent particles, without local fields or spin–orbit coupling. The free electrons' damping isn't calculated, but taken as 0.1 eV. The transitions between bands are smeared by 0.1 eV, and their lifetimes, which would smooth peaks and dips, are left out.", "A reflectance is a flat surface's at normal incidence, and the colour is that of its mirror reflection in daylight. They and ε are means over polarisations. The film is free-standing and has that mean ε, and the sunlight is AM1.5G. The sphere is far smaller than the wavelength, and a value for a range is a mean over photon energy.", "The lowest plasmon is taken as the first energy at which ε₁ rises through zero with an ε₂ under 2, or under 5 if that zero is sharp. The strongest peak of energy loss can lie far higher. Over 8 eV ε₁ often grazes zero, so the plasmon can be many eV wide, and another zero could have counted. Its energy hasn't been tested against measurement."], "values": {"unscreened_plasma_energy_of_free_electrons_eV": 7.25, "least_unscreened_plasma_energy_over_polarisations_eV": 6.4, "polarisation_of_plasmon_and_onset": "in the direction in which the crystal conducts best", "lowest_plasmon_eV": 12.74, "interband_onset_eV": null, "reflectance_percent": {"450 nm": 57, "550 nm": 69, "633 nm": 76, "650 nm": 77}, "permittivity_at_633_nm": {"ε1": -17, "ε2": 14}, "interband_ε2": {"0.5 eV": 87, "0.75 eV": 56, "1 eV": 35, "1.25 eV": 25, "1.5 eV": 18, "2 eV": 13, "3 eV": 12, "5 eV": 4.6}, "plasmonic_quality_−ε1/ε2_at_633_nm": 1.2, "colour_CIELAB": {"L*": 87, "a*": 3, "b*": 11, "C*": 11}, "sunlight_absorbed_by_an_opaque_piece_percent": 24, "daylight_through_a_10_nm_film_percent": 31, "width_of_hyperbolic_range_eV": 0.0, "absorption_of_a_small_sphere_in_water_um2_per_um3": {"400 to 700 nm": 18, "700 to 1350 nm": 2.5}, "mean_interband_ε2_from_800_to_2500_nm": 40}, "structure": {"cell": {"a": 17.256, "b": 4.357, "c": 4.66, "beta": 103.86}, "sites": [["Pt", "2a", 0, 0, 0], ["Au", "4i", 0.3308, 0, 0.2355], ["Zn", "4i", 0.076, 0, 0.5545], ["Zn", "4i", 0.1586, 0, 0.0994], ["Zn", "4i", 0.2512, 0, 0.6642], ["Zn", "4i", 0.4237, 0, 0.8197]], "relaxed_in": "r²SCAN", "starting_structure": "a calculated one from the Alexandria database"}, "ground_state": {"method": "r²SCAN", "program": "dft", "energy_above_hull_meV_per_atom": 32, "magnetic_order": "none"}, "notes_on_the_results": {"notes": ["The free electrons' plasma energy is 7.25 eV (8.0 along b, 7.3 at 14° from c and 6.4 at 28° from a). The plasmon is given for light polarised in the direction in which the crystal conducts best. With the transitions between bands, the lowest plasmon lies at 12.74 eV, where that polarisation's ε₁ rises through zero and ε₂, with the free electrons' part, is 1.4.", "For light polarised in the direction in which the crystal conducts best, the ε₂ of the transitions between bands is already over 1 at 0.3 eV, the lowest energy that is looked at, so no onset is given. A clear window, in which it stays under 1 just above the plasmon, is looked for only where the plasmon lies under 5 eV.", "At 633 nm, depending on the polarisation, the reflectance runs from 71 to 81%, a contrast of 10 points.", "The absorption of a small sphere of it in water has no strong, clear peak between 0.5 and 5 eV, but rises to 115 μm² per μm³ by 5 eV. The sphere's plasmon needs ε₁ near −3.5 and a small ε₂."]}, "run_times": {"this_property": ["r²SCAN single point with independent-particle optics (11 atoms, 384 k-points, 192-point k-mesh for the optics, 136 bands, k·p interpolation between the k-points): 56 s on 16 vCPUs (AMD EPYC)."]}}